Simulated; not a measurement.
{"formula": "Y4AlSb", "space_group": "F-43m", "property": "orbital make-up of the electronic states", "method": {"name": "r²SCAN, with Löwdin's projections of the states", "program": "our DFT code", "known_error": "In our tests on 61 crystals, our DFT code and VASP agreed within 0.05 eV on a centre and 1 point on a share nine times in ten, but another choice of orbitals often changes a share by 10 to 60% of itself, and typically moves a centre by 0.1 eV, or by 0.3 for an early metal's d and 0.7 for a metal's p."}, "notes": ["Our DFT code projects the states on free atoms' orbitals, made orthogonal by Löwdin's method, and our own script averages over energy, so counts and shares are approximate.", "A shell's centre is the mean energy of the middle 80% of its filled states, over all its element's atoms, and its marks are the means around their 10% and 90% points. Its count includes its share of the bonds, so a formally empty shell has one too.", "Energies are from the Fermi level, and states are counted down to −17 eV. A shell may have gaps between its marks, so its centre is a mean and needn't be a level. Weight in a distant band can pull a mark far out, and the centre too.", "Densities of states are of both spins, and are converged to about 5%, except beside narrow peaks and in dips. Those at the Fermi level are averaged over about 0.1 eV, so beside a steep edge they take in its tail.", "The rest of the states lies in shells that aren't named, such as most elements' outer s, or in no orbital, as between the atoms. Most metals' empty p shells aren't projected on, so their neighbours' counts and shares take in part of that weight.", "The d shell of Y is wide enough to take in part of the neighbours' states, so its weight in the filled states and at the Fermi level can be too high.", "These states are calculated without spin–orbit coupling, which would split Sb 5p."], "caution": "The crystal's structure or ground state is in some doubt; see the notes after the results.", "values": {"filled_shells": {"Y 4d": {"electrons_per_atom": 2.1, "centre_eV": -1.51, "lower_mark_eV": -4.7, "upper_mark_eV": -0.3}, "Al 3p": {"electrons_per_atom": 2.4, "centre_eV": -1.74, "lower_mark_eV": -3.8, "upper_mark_eV": -0.6}, "Sb 5s": {"electrons_per_atom": 1.5, "centre_eV": -9.87, "lower_mark_eV": -10.4, "upper_mark_eV": -8.4}, "Sb 5p": {"electrons_per_atom": 3.8, "centre_eV": -3.12, "lower_mark_eV": -4.2, "upper_mark_eV": -1.6}}, "states_at_the_fermi_level_per_eV_per_atom": 0.47, "mean_states_per_eV_per_atom_in_ranges_from_the_fermi_level": {"−1.5 to 0 eV": 0.77, "−0.3 to 0 eV": 0.67, "0 to 0.3 eV": 0.63, "0 to 1.5 eV": 1.0}, "shares_at_the_fermi_level_percent": {"Y 4d": 80, "Al 3p": 9, "Sb 5p": 2, "the rest": 9}, "states_at_the_fermi_level_per_eV_per_atom_of_its_element": {"Y 4d": 0.56, "Al 3p": 0.26, "Sb 5s": 0.005, "Sb 5p": 0.054}}, "structure": {"cell": {"a": 13.976}, "sites": [["Y", "16e", 0.1232, 0.1232, 0.1232], ["Y", "24f", 0.3125, 0, 0], ["Y", "24g", 0.5568, 0.25, 0.25], ["Al", "16e", 0.3418, 0.3418, 0.3418], ["Sb", "16e", 0.9002, 0.9002, 0.9002]], "relaxed_in": "r²SCAN", "starting_structure": "a calculated one from the Alexandria database"}, "ground_state": {"method": "r²SCAN", "program": "our DFT code", "energy_above_hull_meV_per_atom": 75, "magnetic_order": "ferromagnetic", "kind_of_order_is_decided_in_this_method": false}, "notes_on_the_results": {"notes": ["Within 1.5 eV of the Fermi level the density of states, per eV and atom and averaged over about 0.1 eV, is highest (1.47) at +1.30 eV. Within 1.5 eV of the Fermi level it is lowest (0.47) at the Fermi level.", "The remaining notes are on the crystal's structure and ground state.", "The magnetic order is undecided, since the lowest states are too close to rank with confidence. DFT often gives a metal weak moments that the real one lacks, so this one's may not be real."]}, "run_times": {"this_property": ["Our DFT code, r²SCAN single point with density of states (24 atoms, 5×5×5 k-mesh, 8×8×8 k-mesh for the density of states, spin-polarised): 4.7 min on 16 vCPUs (Intel Xeon)."]}}